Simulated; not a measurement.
{"material": "amorphous Ca₀.₆Ga₀.₄O₁.₂ on monolayer MoS₂", "family": "amorphous insulators on monolayer channels", "design": {"channel": "MoS2", "host": "Ca", "guest": "Ga", "share": 0.4, "nitrogen": 0}, "what": "band alignment of amorphous Ca₀.₆Ga₀.₄O₁.₂ and monolayer MoS₂, as the mean of 16 stacks", "method": "A stack is periodic, with one perfect trigonal prismatic sheet of 12 formula units between the two faces of a film of the insulator. The film was melted and quenched alone by the learned potential PET-MAD, with every mass set to 25 u, and four hydrogens on each face, which extra anions balance (two H₂O in an oxide). Restraints kept it within 21 Å, the anions apart, and each hydrogen on an anion near its face. That potential, with D3's dispersion, laid the sheet on the film and set the stack's height. Then r²SCAN+rVV10 relaxed its atoms for up to about eight steps at Γ, and r²SCAN at one other k-point lined up the sheet and the film's middle by the potentials at their atoms. The insulator's edges are medians over 6 cells of the glass alone, which PET-MAD quenched and r²SCAN relaxed. They are from PBE0 with 1/ε∞ of exact exchange, in one snapshot of PET-MAD's zero-point and 300 K vibrations. The sheet is cut from the 2H crystal, as r²SCAN+rVV10 relaxes that. Its edges are the free sheet's in HSE06, each moved as spin–orbit coupling moves r²SCAN's. The code is our DFT code, but for the crystal, the spin–orbit shifts and the glass's ε∞, which are VASP's. The optical permittivity is from r²SCAN in VASP.", "check_against_measurements": {"summary": "This method failed its check, against 20 barriers for holes by photoemission on MoS₂ and WS₂ of one or more layers. A change of insulator was 1.31 eV off (root mean square), where 0.5 was allowed and predicting no change gives 1.28. The values were 1.0 eV off, and the worst, one each of TiO₂ and ZnO, 2.5 eV. Three changes of channel on silica were 0.95 eV off, against 0.57. Six conduction edges by internal photoemission were from 0.4 eV too low to 1.4 eV too high. These figures are from before hydrogen was tethered to the anions in the melt. The channel's gap, which the barrier for electrons subtracts, is unchecked, as are the density, the permittivity and the bonds.", "properties": {}}, "caveats": ["The barriers rest on the dipoles of the film's faces, which the potential and the assumed amount of hydrogen set, and the standard errors leave that out. The potential feels no long-range field, and nothing keeps a film unpolarised. So a stack's barriers are for the film's middle, between faces whose own can differ by 2 eV. An insulator that is grown on a sheet may meet it quite differently, and its screening of the sheet's gap isn't included.", "A stack has a gap if r²SCAN gives it over 0.3 eV at its one k-point. The others are averaged in, and the mean is unsound if they are the majority.", "By our own rule, a cell is partly crystallised if its cations' strongest Bragg peak is over half a perfect crystal's. Glassy ones have 0.15 to 0.4 of it, and some lie between.", "The hybrid's gaps of these glasses can miss those of real films by about 2 eV either way. Silica's is 9.9 eV against a measured 8.9 (Afanas'ev and Stesmans, 2000).", "The quick quench leaves defects in some films, such as molecules of water, or silicon with under four anions."], "percent_of_stacks_with_a_gap": 100.0, "channel_gap_ev": 2.088, "values": {"electron_barrier_ev": 2.631, "hole_barrier_ev": 0.701, "insulator_gap_ev": 5.42, "density_g_cm3": 3.643, "optical_permittivity": 3.181}, "standard_errors_of_sampling": {"electron_barrier_ev": 0.104, "hole_barrier_ev": 0.109, "insulator_gap_ev": 0.054, "density_g_cm3": 0.034, "optical_permittivity": 0.029}, "standard_deviation_between_stacks_ev": 0.378, "with_the_glass_edges_from": {"r2scan": {"electron_barrier_ev": 1.892, "hole_barrier_ev": -0.744}, "hse06": {"electron_barrier_ev": 2.193, "hole_barrier_ev": -0.02}, "dielectric_dependent_pbe0_at_rest": {"electron_barrier_ev": 2.707, "hole_barrier_ev": 0.803}}, "partly_crystallised_but_counted_with_the_rest": {"stacks": "0 of 16", "cells_of_the_glass": "0 of 6"}, "estimate_for_four_sheets": {"how": "No such stack was calculated. Four free sheets' edges are placed by the potentials at their outermost sheet's atoms, in the monolayer's line-up. They are from a 6×6 k-mesh, which can widen the gap by about 0.1 eV.", "electron_barrier_ev": 2.639, "hole_barrier_ev": 1.241, "channel_gap_ev": 1.541}, "definitions": "The barrier for holes is the channel's valence edge less the insulator's, and that for electrons is the insulator's conduction edge less the channel's. By our own rule, the glass's valence edge passes over one filled level for every 20 anions, which in oxides usually puts it 0.2 to 0.7 eV under the highest, and with nitrogen can put it further. Its conduction edge passes over up to as many empty levels that are spread over fewer than ten atoms.", "run_times": ["r²SCAN and HSE06 on the channel in our DFT code, 2 runs (3 to 12 atoms): 8 to 30 s each on 16 vCPUs (AMD EPYC, Intel Xeon).", "melt, quench and vibrations of the glass with PET-MAD, 6 runs (121 atoms): 2,902 to 3,726 s each on 4 vCPUs (AMD EPYC).", "r²SCAN relaxation of the glass in our DFT code, 6 runs (121 atoms): 150 to 550 s each on 16 vCPUs (AMD EPYC, Intel Xeon).", "levels of the glass in our DFT code, once with HSE06 and twice with dielectric-dependent PBE0, 6 runs (121 atoms): 398 to 678 s each on 16 vCPUs (AMD EPYC, Intel Xeon).", "melt and quench of the film with PET-MAD, 16 runs (144 atoms): 1,840 to 4,546 s each on 4 vCPUs (AMD EPYC).", "relaxation of the sheet on the film with PET-MAD and D3, 16 runs (180 atoms): 439 to 1,030 s each on 4 vCPUs (AMD EPYC).", "r²SCAN+rVV10 relaxation of the stack in our DFT code, 16 runs (180 atoms): 79 to 200 s each on 16 vCPUs (AMD EPYC, Intel Xeon)."]}